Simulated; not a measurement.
{"series": "Sn through sheets with one metal vacancy", "what_changes": "the sheet", "about": "These values are gathered from the members' own records, and the series may have further members that aren't given here. A pair of members is compared in the methods that have both. The methods disagree on it if two put it in opposite orders, each by more than any stated margin, and it's otherwise too close to tell if one is within that margin. Signs are counted likewise. A percentage is null where the mean size is within the margin. Agreement between methods doesn't show that they're right.", "quantities": [{"quantity": "the barrier for one neutral atom to pass through, from where it lands on the upper face (0 where it falls into the opening; a low one can hide a deep trap, as it leaves out the energy to get away), in eV"}, {"quantity": "the atom's binding energy in the deepest minimum that was found at the opening with the sheet's atoms in their places, from the free atom (positive where it binds), in eV", "methods_and_checks": ["Plane-wave PAW DFT in our DFT code, on a neutral, free-standing sheet. r²SCAN+rVV10 (in TaS₂ and NbS₂, rev-vdW-DF2) relaxed the minima and paths, which the learned potential PET-MAD-S 1.6 proposed, and the other functionals are single points at its structures. The barriers are unchecked, as we found no measured one for a metal's passage through a known opening. Against related measurements, mostly on supported sheets or bulk crystals, r²SCAN+rVV10 missed two of our marks. Taking a top under the free atom's energy plus 0.3 eV as passable, it gave 4 of 5 reported outcomes (3 of them inferred with DFT's help), but not the only one that was blocked, Au at bilayer silica. For K on graphene it gave a binding 46% (0.46 eV) stronger, and a height just over 7% lower, than those on graphite, against marks of 25% and 7%. It met our marks on 6 bond lengths in graphene's holes (1.2% off on average; 4 are EXAFS fits of N-doped carbon powders) and on adatoms' sites and magnetism (5 of 6 right, but not Co's site). The search can miss a lower path or minimum. A second one, with other random starts and twice the effort, moved 5 of 58 random cases' barriers by over 0.1 eV: one down by 0.4 eV (53%), and four up by 8 to 14%. Another learned potential led DFT to a barrier over 0.1 eV lower in 2 of 27 (by 4 to 5%), and to such a deeper minimum in 1 of 28 (by 7% of its binding). Cells about twice as large moved 10 barriers by 0.05 eV on average (1.5% of their mean, but 45% of the smallest), and their binding energies by up to 7%, though the cases that depend most on the k-mesh weren't among them. In 4 cases VASP, on the same structures, differed by up to 0.02 eV in the barrier (at most 8%) and up to 0.13 eV in the binding energy (29% of that one)."], "members": [{"member": "monolayer 1H-MoSe₂", "r²SCAN+rVV10": 5.27, "HSE06+rVV10": 5.99, "rev-vdW-DF2": 4.8, "RPBE": 3.94}, {"member": "monolayer 1H-MoS₂", "r²SCAN+rVV10": 5.73, "HSE06+rVV10": 6.67, "rev-vdW-DF2": 5.07, "RPBE": 4.23}, {"member": "monolayer 1H-MoTe₂", "r²SCAN+rVV10": 4.2, "HSE06+rVV10": 4.79, "rev-vdW-DF2": 4.0, "RPBE": 3.2}, {"member": "monolayer 1H-TaS₂", "rev-vdW-DF2": 5.35, "r²SCAN+rVV10": 5.75, "RPBE": 4.62}, {"member": "monolayer 1H-WSe₂", "r²SCAN+rVV10": 4.82, "HSE06+rVV10": 5.59, "rev-vdW-DF2": 4.29, "RPBE": 3.43}, {"member": "monolayer 1H-WS₂", "r²SCAN+rVV10": 5.0, "HSE06+rVV10": 5.79, "rev-vdW-DF2": 4.43, "RPBE": 3.56}, {"member": "monolayer 1T-PtSe₂", "note": "At the landing from above the guest has pulled one of the sheet's atoms from its place, so the opening has changed.", "r²SCAN+rVV10": 7.28, "HSE06+rVV10": 7.64, "rev-vdW-DF2": 6.4, "RPBE": 5.63}], "agreement": {"margin": 0.1, "all methods": {"on_each_member's_sign": {"agree": 7, "disagree": 0}, "on_each_pair's_order": {"agree": 20, "disagree": 0, "too_close_to_tell": 1}}, "rev-vdW-DF2 against r²SCAN+rVV10": {"on_each_member's_sign": {"agree": 7, "disagree": 0}, "on_each_pair's_order": {"agree": 20, "disagree": 0, "too_close_to_tell": 1}, "mean_difference": -0.53, "mean_absolute_difference_as_percent_of_the_mean_size": 9.8, "mean_absolute_difference_in_changes_between_members_as_percent_of_their_mean_size": 22.5}, "RPBE against r²SCAN+rVV10": {"on_each_member's_sign": {"agree": 7, "disagree": 0}, "on_each_pair's_order": {"agree": 20, "disagree": 0, "too_close_to_tell": 1}, "mean_difference": -1.35, "mean_absolute_difference_as_percent_of_the_mean_size": 24.8, "mean_absolute_difference_in_changes_between_members_as_percent_of_their_mean_size": 23.7}, "HSE06+rVV10 against r²SCAN+rVV10": {"on_each_member's_sign": {"agree": 6, "disagree": 0}, "on_each_pair's_order": {"agree": 15, "disagree": 0}, "mean_difference": 0.695, "mean_absolute_difference_as_percent_of_the_mean_size": 12.9, "mean_absolute_difference_in_changes_between_members_as_percent_of_their_mean_size": 19.3}}}]}